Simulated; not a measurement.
{"formula": "Ba2Rh4InSb3", "space_group": "P-4m2", "property": "Mössbauer parameters", "of": {"nucleus": "121Sb"}, "method": {"name": "r²SCAN", "program": "dft", "known_error": "In our tests its isomer shifts missed 16 measured ones by 0.5 mm/s on average, and its quadrupole couplings missed 83 measured ones of various elements, three of them Sb's, by 10% in the median."}, "notes": ["The parameters are for atoms at rest. Velocities are for the γ ray of 37.13 keV. The coupling is eQVzz, for the ground level's tabulated quadrupole moment Q of −543 mb (Stone, IAEA, INDC(NDS)-0833, 2021). A site's number counts its element's sites in the structure's order.", "The hyperfine field rests on the calculated magnetic order, leaves out its orbital and dipolar parts, and isn't given as a value. At Sb in Pd₂MnSb it was 15% too large (Phys. Rev. C 13, OSTI 7362589).", "The isomer shift is against InSb, from the density at the nucleus by a straight line that is fitted to the measured shifts of 16 sites. In our tests that line put InSb itself at +0.47 mm/s, and not at zero. How well it ranks similar crystals hasn't been tested.", "Spin–orbit coupling is left out, which can move the gradients at and beside In and Sb. In our tests it moved some heavy elements' by next to nothing, and Bi's in Bi₂Se₃ by over half.", "The gradients are those of the magnetic state, whose order, uneven filling of the orbitals or slight distortion can give a site a gradient or an asymmetry that the structure's symmetry forbids.", "The remaining notes are on the crystal's structure and ground state.", "The magnetic orders were compared without spin–orbit coupling, which is strong on Rh, and can change which is lowest."], "caution": "The crystal's structure or ground state is in some doubt; see the notes after the results.", "structure": {"cell": {"a": 4.639, "c": 10.754}, "sites": [["Ba", "2g", 0, 0.5, 0.2481], ["Rh", "1a", 0, 0, 0], ["Rh", "1b", 0.5, 0.5, 0], ["Rh", "2g", 0, 0.5, 0.6276], ["In", "1c", 0.5, 0.5, 0.5], ["Sb", "1d", 0, 0, 0.5], ["Sb", "2g", 0, 0.5, 0.8758]], "relaxed_in": "r²SCAN", "starting_structure": "a calculated one from the Alexandria database"}, "values": {"sites": {"Sb1": {"isomer_shift_mm_per_s": 1.27, "quadrupole_coupling_mm_per_s": 5.69, "Vzz_1e21_V_per_m2": -13.0, "asymmetry": 0, "Vzz_axis": "along c", "contact_hyperfine_field_T": null}, "Sb2": {"isomer_shift_mm_per_s": 1.45, "quadrupole_coupling_mm_per_s": 1.5, "Vzz_1e21_V_per_m2": -3.42, "asymmetry": 0.61, "Vzz_axis": "along c (towards a neighbouring Rh)", "contact_hyperfine_field_T": null}}, "mean_isomer_shift_mm_per_s": 1.39}, "ground_state": {"method": "r²SCAN", "program": "dft", "energy_above_hull_meV_per_atom": 53, "magnetic_order": "antiferromagnetic", "kind_of_order_is_decided_in_this_method": false}, "notes_on_the_results": {"notes": ["At Sb1 the calculation gives a contact hyperfine field of zero.", "At Sb2 the calculation gives a contact hyperfine field of size 5.9 T.", "By Löwdin's projections, Sb1's valence shell holds 1.47 s and 3.31 p electrons, of which the p orbital along the axis of Vzz holds 1.20 electrons, and the two across it 1.06 each on average; Sb2's valence shell holds 1.49 s and 3.35 p electrons, of which the p orbital along the axis of Vzz holds 1.13 electrons, and the two across it 1.11 each on average. These counts move charge from anions to cations, so they compare only between sites with like neighbours, and to about 0.03 electron. In our tests an imbalance of under 0.2 electron followed the gradient poorly. In a few test crystals an s electron was worth about −19 mm/s of shift, and a p electron +1.", "The remaining notes are on the crystal's structure and ground state.", "The magnetic order is undecided, since the lowest states are too close to rank with confidence. DFT often gives a metal weak moments that the real one lacks, so this one's may not be real."]}, "run_times": {"this_property": ["r²SCAN single point with electric field gradients, 2 runs (20 atoms, spin-polarised): 79 s (256 k-points) and 2.5 min (392 k-points) on 16 vCPUs (AMD EPYC).", "r²SCAN single point (20 atoms, 256 k-points, spin-polarised): 89 s on 16 vCPUs (AMD EPYC).", "Together these used 84 vCPU-minutes."]}}